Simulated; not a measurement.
{"formula": "NiSi2", "space_group": "Fm-3m", "property": "dilute substitutional solute", "of": {"solute": "Ru"}, "method": {"name": "r²SCAN supercell, relaxed in a fixed cell and corrected for its strain", "program": "dft", "known_error": "In pure non-magnetic metals, plain r²SCAN missed 22 measured heats of solution by 0.13 eV on average and up to 0.5, 32 changes of volume by 0.6 Å³ and up to 3.8, with transition metals' the worst, and 18 bindings with a vacancy by 0.07 eV and up to 0.2, and all three heats at saturation were 0.3 to 0.7 eV too high; no compound was checked."}, "notes": ["One atom of Ru took the place of one of Ni or Si in a supercell of 48 atoms that repeats every 9.3 Å, and the atoms were relaxed in the fixed cell. Each of two unlike sites was calculated.", "No site between the atoms was calculated. Each relaxation kept its starting symmetry, so a lower form with less would have been missed. Zero-point motion and the entropy of vibrations are left out."], "structure": {"cell": {"a": 5.384}, "sites": [["Ni", "4a", 0, 0, 0], ["Si", "8c", 0.25, 0.25, 0.25]], "relaxed_in": "r²SCAN", "starting_structure": "a measured one from the Crystallography Open Database"}, "values": {"replaces": "Ni", "heat_of_solution_from_its_element_eV": -1.74, "chemical_potential_of_the_replaced_atom_for_that_heat_from_its_element_eV": -1.05, "heat_of_solution_at_saturation_eV": -0.05, "change_of_volume_Å3_per_solute_atom": 3.4, "strongest_binding_with_a_neighbouring_vacancy_that_is_not_rare_at_that_chemical_potential_eV": -0.48, "that_vacancy_is_of": "Si"}, "ground_state": {"method": "r²SCAN", "program": "dft", "energy_above_hull_meV_per_atom": 0, "magnetic_order": "none"}, "notes_on_the_results": {"notes": ["Its heat of solution on Ni is −1.74 eV, counted from hcp Ru (space group P6_3/mmc), so dissolving it gives off heat. That is for the growth of the host that favours the solute most, with a chemical potential, counted from the element at 0 K, of −1.05 eV for Ni, in equilibrium with elemental Si. It would be −0.35 eV on Si, in the growth that favours each. So those differences aren't site preferences. In a growth in which the host is poorest in Ni, the Ru prefers the site of Ni to that of Si by 1.50 eV. In a growth in which the host is poorest in Si, the Ru prefers the site of Ni to that of Si by 1.19 eV. At saturation the heat on Ni is −0.05 eV, with chemical potentials, counted from the elements at 0 K, of −1.49 eV for Ru and −0.85 eV for Ni, in equilibrium with solid RuSi₂ from the Materials Project. With little or no cost even then, it may dissolve far beyond the dilute limit, or form a compound that isn't listed.", "Relaxing moves the nearest atoms: 8 Si by 0.07 Å outwards on average. By the cell's stress and the host's bulk modulus, each atom of Ru would swell the crystal by 3.4 Å³, or 26% of a mean atom's volume. The Ru has next to no moment.", "Its binding energy with a vacancy of Si at 2.33 Å is −0.48 eV, so they repel. There the Ru, which is on Ni, hardly moves towards the empty site or away. With other neighbours it is 0.01 eV for Ni at 3.81 Å. Each is counted from the solute and the vacancy in cells of their own, with every cell corrected for its strain. A lone vacancy takes 0.24 eV on Si and 1.52 eV on Ni, in the growth for which the heat of solution is given. A kind that takes over 0.3 eV more than the cheapest is rare, and its binding doesn't count."]}, "run_times": {"this_property": ["Choice of a supercell: 4 s on 16 vCPUs (AMD EPYC).", "r²SCAN single point, 3 runs (3 atoms, 5,488 k-points): 6 to 7 s each on 4 vCPUs, summing to 19 s.", "r²SCAN single point, 14 runs: from 15 s (47 atoms, 3×3×3 k-mesh, spin-polarised) to 2.1 min (47 atoms, 7×7×7 k-mesh) on 16 vCPUs (AMD EPYC), summing to 9.6 min.", "r²SCAN relaxation in a fixed cell, 12 runs (3×3×3 k-mesh): from 10 s to 37 s (both of those: 47 atoms, 5 steps) on 16 vCPUs (AMD EPYC), summing to 4.1 min.", "Together these used 3.7 vCPU-hours.", "Its runs, timed or not, include those on the perfect crystal, but not any shared ones behind its elements' energies and its competing phases."]}}